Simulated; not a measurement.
{"material": "amorphous SiO₂/largely crystalline HfO₂ with an oxide layer of 75% V and 25% Ge", "family": "dipole layers between amorphous silica and largely crystalline hafnia", "design": {"dopant": "Ge", "codopant": "V", "share": 75}, "added_cations_1e14_per_cm2": {"Ge": 1.81, "V": 5.44}, "method": "Learned potentials made this structure. NEP89 quenched the two films, and PET-MAD relaxed them, and then, with every mass set to 25 u, melted the middle of the stack at 5000 K, held it at 3200 K for 4.5 ps, cooled it to 1400 K in 9 ps and then to 100 K, and relaxed it. r²SCAN at 500 eV (PAW, Γ point, dipole correction) then relaxed it for up to 12 steps, towards 0.12 eV/Å. Atoms tagged 0 stayed where the potentials put them, and those tagged 2 moved as one body. The undoped stacks' and crystalline oxides' values were calculated beforehand in the DFT code, with the same PAW files. A threshold shift is the vacuum step of a blank, which is the same stack with a layer of HfO₂, less this stack's.", "check_against_measurements": "This method missed its check: for six elements, differences between mean shifts were 0.32 V off, where 0.25 was allowed and predicting no change gives 0.44. That supports a large change's direction, and not its size. The other quantities are unchecked. No measured shift was compared for Ge. No measured shift was compared for V.", "limits": "There is no silicon channel, gate metal or fixed charge, and the layer was put at the interface by hand. The potentials have no explicit long-range electrostatics. PET-MAD's energies favour large dipoles more than r²SCAN's do, so it probably exaggerates differences between layers. The slab's free faces can set its gap. The melt's height is fixed by an assumed volume for each oxide, which the added thickness mostly repeats.", "note": "This is one small glass. Its step scatters from glass to glass by 0.6 to 1.2 V, depending on the layer, so only the mean of many is a prediction. A state's shares are as the DFT code divides it among the atoms, and another division would give other shares.", "zero_of_the_shifts": "The blank only adds HfO₂ to HfO₂, which should shift nothing, yet its vacuum step lies 0.26 ± 0.05 V from that of the stack with no layer, for an unknown cause. So the zero of these shifts is unsure by about that much, and those from the blank were mostly more negative than the measured ones.", "threshold_shift_of_all_cells_V": {"mean": -0.283, "standard_error": 0.065, "cells": 126, "mean_from_the_stack_with_no_layer": -0.012}, "r2SCAN": {"vacuum_step_hafnia_less_silica_eV": 0.991, "slab_gap_eV": 1.192, "highest_filled_state_shares": {"Si": 0.0, "O": 0.95, "Hf": 0.04, "V": 0.0, "Ge": 0.0}, "lowest_empty_state_shares": {"Si": 0.05, "O": 0.53, "Hf": 0.0, "V": 0.0, "Ge": 0.41}, "threshold_shift_V": -2.396, "largest_force_left_eV_per_angstrom": 0.092, "dopants": {"Ge": {"effective_coordination_number": 3.49, "oxygen_bond_angstrom": 1.714, "share_of_its_oxygens_on_Si": 0.57, "share_of_its_oxygens_on_Hf": 0.29}, "V": {"effective_coordination_number": 3.77, "oxygen_bond_angstrom": 1.72, "share_of_its_oxygens_on_Si": 0.04, "share_of_its_oxygens_on_Hf": 0.78}}, "Si_O_Si_bridges": 45, "oxygens_on_one_Si": 6, "O_O_bonds": 0}, "structure_from_the_learned_potentials": {"cell_angstrom": [10.5, 10.5, 30.0], "elements": "Si O Si O O Si Si O Si O O O O Si O Si O O O O Si O Si O O Si Si Si O O O O Si O O Si O O O Si O O O Si O Si O O O O O O O Si Si O O O O O O O Si Si Si O Si O O Si O O O Hf O O O Hf Hf O Hf O O O O O O O O O O Hf O O O Hf O O O Hf O O O O O Hf O O O Hf O Hf O Hf Hf O Hf O O O O O Hf Hf O Hf Hf O O O Hf O Hf Hf O O Hf O O O Hf O Hf Hf O O V O O O O Ge O V O O V O O O V Ge O O O V O O O O V", "tags": "000011000110111111111010000111101010110101001101010011001110000000001100122111212212122122211111112122112221221221221211122211112212211221222111111111111111111111111111111", "positions_angstrom": [[4.75, 7.036, 8.789], [2.42, 5.132, 6.044], [0.911, 1.338, 6.308], [9.968, 1.146, 5.54], [8.456, 0.501, 12.297], [7.344, 5.673, 9.401], [4.015, 5.354, 6.421], [6.361, 6.863, 9.0], [9.177, 10.267, 5.972], [10.242, 8.35, 9.989], [2.754, 0.008, 13.952], [8.077, 5.046, 8.142], [2.388, 3.67, 12.654], [3.75, 0.749, 10.773], [6.546, 4.682, 10.355], [1.86, 10.124, 12.662], [3.285, 4.402, 10.374], [9.367, 7.225, 12.774], [4.319, 0.982, 9.27], [2.196, 0.57, 11.325], [1.846, 4.628, 9.602], [4.184, 5.686, 8.03], [3.221, 8.54, 10.776], [8.884, 2.545, 8.254], [4.571, 6.675, 5.633], [6.017, 2.934, 6.396], [1.333, 4.062, 6.637], [8.092, 1.364, 10.981], [2.199, 8.716, 9.504], [7.72, 5.068, 12.83], [4.306, 9.725, 11.046], [9.097, 10.41, 7.612], [0.8, 3.636, 12.213], [2.568, 8.235, 5.652], [4.236, 2.073, 11.553], [8.727, 3.839, 7.281], [0.297, 10.28, 13.118], [6.866, 0.945, 10.013], [7.56, 3.459, 6.192], [9.137, 5.64, 13.42], [10.188, 4.301, 6.644], [7.626, 2.789, 11.629], [1.618, 2.688, 5.802], [0.97, 7.788, 9.005], [1.297, 6.211, 9.369], [9.713, 1.01, 13.226], [4.386, 8.223, 7.729], [0.038, 2.27, 12.589], [6.209, 0.022, 7.648], [9.452, 1.037, 10.088], [0.701, 8.116, 7.47], [10.209, 9.089, 5.452], [0.762, 3.918, 10.593], [3.772, 3.618, 11.759], [6.171, 10.5, 6.018], [0.667, 1.459, 7.908], [8.593, 6.194, 10.294], [5.191, 4.174, 12.398], [4.105, 7.258, 10.276], [5.818, 1.536, 5.557], [7.659, 10.104, 5.442], [1.819, 3.884, 8.159], [4.148, 8.184, 6.106], [5.887, 1.155, 8.758], [1.2, 8.951, 6.166], [4.926, 4.071, 6.004], [9.696, 1.158, 8.498], [5.078, 9.391, 5.517], [10.423, 4.847, 12.839], [6.754, 4.149, 11.879], [1.77, 10.483, 6.178], [5.759, 2.565, 7.967], [3.084, 7.452, 17.236], [4.296, 2.473, 24.133], [0.296, 9.477, 22.545], [8.37, 4.779, 17.435], [4.15, 3.872, 16.364], [5.178, 2.711, 20.445], [6.962, 7.723, 23.03], [4.237, 2.403, 18.424], [4.299, 5.972, 24.132], [3.153, 0.724, 24.555], [6.786, 10.323, 15.211], [5.595, 7.722, 24.503], [6.515, 2.578, 16.047], [0.298, 5.975, 22.545], [5.547, 9.476, 22.547], [4.064, 9.436, 19.004], [0.343, 4.223, 24.5], [8.072, 2.473, 22.742], [8.075, 5.974, 22.74], [2.441, 5.842, 20.185], [6.449, 7.826, 20.965], [9.353, 2.413, 18.939], [9.644, 0.612, 20.652], [5.727, 6.024, 20.331], [6.696, 4.127, 20.91], [1.59, 2.308, 18.721], [8.403, 4.223, 24.553], [9.947, 5.946, 16.837], [5.544, 2.474, 22.546], [3.155, 7.724, 24.554], [8.125, 0.706, 17.22], [4.05, 7.067, 19.956], [0.293, 2.472, 22.542], [9.548, 2.472, 24.13], [3.152, 4.224, 24.558], [9.057, 1.566, 14.612], [5.594, 4.222, 24.502], [9.551, 9.472, 24.133], [1.614, 0.695, 20.842], [9.547, 5.972, 24.13], [0.346, 0.724, 24.502], [7.264, 9.223, 16.875], [1.711, 4.224, 23.029], [2.825, 9.474, 22.743], [2.822, 0.623, 19.069], [5.547, 5.973, 22.545], [0.504, 7.68, 17.025], [9.44, 4.177, 20.746], [4.27, 0.885, 20.542], [8.405, 0.725, 24.557], [4.298, 9.474, 24.132], [6.961, 0.723, 23.032], [6.86, 0.589, 20.949], [0.295, 9.366, 20.391], [8.166, 0.681, 19.298], [1.354, 9.778, 18.674], [2.822, 2.474, 22.744], [2.825, 5.972, 22.743], [8.036, 3.876, 19.271], [5.595, 0.725, 24.504], [1.711, 0.723, 23.028], [5.545, 9.61, 20.448], [4.219, 4.502, 20.512], [8.073, 9.474, 22.749], [1.713, 7.723, 23.029], [0.644, 4.477, 16.57], [8.404, 7.721, 24.556], [0.345, 7.725, 24.501], [6.96, 4.223, 23.029], [9.428, 7.788, 20.927], [0.299, 2.496, 20.412], [2.22, 3.603, 17.288], [7.92, 5.976, 19.768], [5.79, 6.788, 18.327], [2.327, 0.678, 15.604], [2.075, 2.322, 15.531], [3.327, 0.466, 16.916], [9.248, 5.894, 14.961], [8.045, 7.273, 17.027], [7.642, 1.258, 15.631], [6.755, 9.686, 18.807], [5.339, 3.162, 17.26], [0.008, 6.073, 19.191], [6.231, 5.741, 15.746], [6.889, 5.948, 17.161], [6.049, 4.447, 18.224], [9.426, 9.415, 18.658], [2.238, 8.585, 12.102], [10.475, 9.273, 17.177], [9.444, 7.376, 11.11], [1.576, 4.121, 20.943], [0.863, 0.018, 16.158], [1.59, 7.715, 20.894], [9.488, 6.145, 20.534], [6.748, 2.268, 19.103], [9.241, 9.234, 16.054], [5.352, 8.605, 16.686], [2.535, 5.147, 18.401], [4.367, 7.977, 17.965]]}, "structure_after_r2SCAN": {"cell_angstrom": [10.5, 10.5, 30.0], "elements": "Si O Si O O Si Si O Si O O O O Si O Si O O O O Si O Si O O Si Si Si O O O O Si O O Si O O O Si O O O Si O Si O O O O O O O Si Si O O O O O O O Si Si Si O Si O O Si O O O Hf O O O Hf Hf O Hf O O O O O O O O O O Hf O O O Hf O O O Hf O O O O O Hf O O O Hf O Hf O Hf Hf O Hf O O O O O Hf Hf O Hf Hf O O O Hf O Hf Hf O O Hf O O O Hf O Hf Hf O O V O O O O Ge O V O O V O O O V Ge O O O V O O O O V", "tags": "000011000110111111111010000111101010110101001101010011001110000000001100122111212212122122211111112122112221221221221211122211112212211221222111111111111111111111111111111", "positions_angstrom": [[4.75, 7.036, 8.789], [2.42, 5.132, 6.044], [0.911, 1.338, 6.308], [9.968, 1.146, 5.54], [8.469, 0.435, 12.26], [7.369, 5.694, 9.411], [4.015, 5.354, 6.421], [6.361, 6.863, 9.0], [9.177, 10.267, 5.972], [10.285, 8.345, 10.027], [2.892, -0.229, 13.769], [8.077, 5.046, 8.142], [2.37, 3.608, 12.621], [3.746, 0.71, 10.741], [6.604, 4.671, 10.349], [1.881, 10.008, 12.56], [3.281, 4.395, 10.371], [9.38, 7.169, 12.832], [4.319, 0.957, 9.24], [2.189, 0.497, 11.242], [1.839, 4.608, 9.608], [4.184, 5.686, 8.03], [3.222, 8.502, 10.717], [8.884, 2.545, 8.254], [4.571, 6.675, 5.633], [6.017, 2.934, 6.396], [1.333, 4.062, 6.637], [8.089, 1.34, 10.986], [2.242, 8.699, 9.413], [7.73, 5.051, 12.793], [4.305, 9.686, 11.004], [9.097, 10.41, 7.612], [0.791, 3.557, 12.159], [2.568, 8.235, 5.652], [4.216, 2.038, 11.517], [8.727, 3.839, 7.281], [0.332, 10.177, 13.002], [6.864, 0.932, 10.005], [7.56, 3.459, 6.192], [9.171, 5.536, 13.4], [10.188, 4.301, 6.644], [7.609, 2.748, 11.642], [1.618, 2.688, 5.802], [0.97, 7.788, 9.005], [1.284, 6.196, 9.381], [9.754, 0.892, 13.192], [4.386, 8.223, 7.729], [0.018, 2.212, 12.584], [6.209, 0.022, 7.648], [9.447, 1.033, 10.079], [0.701, 8.116, 7.47], [10.209, 9.089, 5.452], [0.78, 3.793, 10.529], [3.763, 3.585, 11.745], [6.171, 10.5, 6.018], [0.667, 1.459, 7.908], [8.604, 6.301, 10.256], [5.187, 4.143, 12.357], [4.102, 7.215, 10.262], [5.818, 1.536, 5.557], [7.659, 10.104, 5.442], [1.819, 3.884, 8.159], [4.148, 8.184, 6.106], [5.887, 1.155, 8.758], [1.2, 8.951, 6.166], [4.926, 4.071, 6.004], [9.696, 1.158, 8.498], [5.078, 9.391, 5.517], [10.418, 4.828, 12.64], [6.759, 4.125, 11.875], [1.77, 10.483, 6.178], [5.759, 2.565, 7.967], [3.26, 6.925, 17.018], [4.423, 1.894, 23.991], [0.423, 8.897, 22.403], [8.512, 4.216, 17.292], [4.223, 3.384, 16.22], [5.308, 2.15, 20.33], [7.089, 7.144, 22.889], [4.334, 1.928, 18.307], [4.426, 5.392, 23.99], [3.28, 0.144, 24.413], [7.01, 9.747, 15.042], [5.722, 7.142, 24.361], [6.523, 1.976, 15.897], [0.425, 5.396, 22.403], [5.674, 8.896, 22.405], [4.199, 8.884, 18.819], [0.47, 3.644, 24.358], [8.199, 1.894, 22.6], [8.202, 5.394, 22.598], [2.624, 5.286, 20.092], [6.612, 7.262, 20.818], [9.478, 1.839, 18.82], [9.776, 0.022, 20.515], [5.877, 5.479, 20.208], [6.829, 3.561, 20.764], [1.716, 1.762, 18.593], [8.53, 3.644, 24.411], [10.113, 5.427, 16.83], [5.671, 1.895, 22.404], [3.282, 7.145, 24.412], [8.238, 0.168, 17.112], [4.212, 6.543, 19.81], [0.42, 1.893, 22.4], [9.675, 1.893, 23.988], [3.279, 3.644, 24.416], [9.14, 1.27, 14.625], [5.721, 3.643, 24.36], [9.678, 8.893, 23.991], [1.752, 0.116, 20.694], [9.674, 5.393, 23.988], [0.473, 0.145, 24.36], [7.467, 8.664, 16.754], [1.838, 3.644, 22.887], [2.952, 8.895, 22.601], [2.95, 0.074, 18.936], [5.674, 5.393, 22.403], [0.69, 7.15, 16.895], [9.574, 3.621, 20.598], [4.411, 0.32, 20.376], [8.532, 0.146, 24.415], [4.425, 8.894, 23.99], [7.088, 0.144, 22.89], [6.978, -0.008, 20.813], [0.429, 8.793, 20.256], [8.28, 0.112, 19.192], [1.483, 9.239, 18.521], [2.949, 1.895, 22.602], [2.952, 5.393, 22.601], [8.158, 3.295, 19.125], [5.722, 0.146, 24.362], [1.838, 0.143, 22.886], [5.665, 9.024, 20.302], [4.362, 3.956, 20.362], [8.2, 8.894, 22.607], [1.84, 7.144, 22.887], [0.765, 3.962, 16.427], [8.531, 7.141, 24.415], [0.472, 7.145, 24.359], [7.088, 3.644, 22.887], [9.562, 7.204, 20.798], [0.43, 1.936, 20.279], [2.332, 3.102, 17.191], [8.03, 5.403, 19.626], [5.894, 6.163, 18.159], [2.467, 0.238, 15.491], [2.098, 1.853, 15.438], [3.516, 0.034, 16.766], [9.394, 5.575, 14.928], [8.19, 6.728, 16.974], [7.724, 0.728, 15.547], [6.898, 9.1, 18.674], [5.399, 2.632, 17.11], [0.056, 5.508, 19.0], [6.434, 5.187, 15.572], [7.048, 5.383, 17.014], [6.209, 3.857, 18.031], [9.556, 8.834, 18.496], [2.187, 8.472, 11.975], [10.644, 8.726, 17.053], [9.509, 7.363, 11.176], [1.704, 3.559, 20.792], [1.071, -0.569, 15.982], [1.716, 7.138, 20.735], [9.597, 5.567, 20.398], [6.865, 1.693, 18.996], [9.427, 8.711, 15.901], [5.553, 8.04, 16.529], [2.615, 4.659, 18.285], [4.532, 7.426, 17.786]]}, "run_times": ["melt and quench of 2 cells with the learned potential PET-MAD, 64 runs (171 atoms): 2,425 to 5,981 s each on 4 vCPUs (AMD EPYC, Intel Xeon).", "r²SCAN relaxation, 128 runs (171 atoms): 120 to 1,253 s each on 16 vCPUs (AMD EPYC, Intel Xeon).", "HSE06 single point, 4 runs (171 atoms): 640 to 1,909 s each on 16 vCPUs (AMD EPYC, Intel Xeon)."]}